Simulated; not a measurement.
{"formula": "Ta4VMo5", "space_group": "P4/mmm", "property": "plasma frequency and Fermi velocity", "method": {"name": "r²SCAN", "program": "The DFT code and BoltzTraP2 26.3.1", "known_error": "In our tests on 28 metals, its plasma frequencies missed the measured ones by 13% in the median and were mostly too high, most of all in the magnets Fe and FeSn, at 1.7 and 2.6 times the measured."}, "notes": ["BoltzTraP2 interpolated the bands from 5580 irreducible k-points. The sums over the Fermi surface are at 300 K, without spin–orbit coupling. The plasma frequency is Drude's, unscreened. All electrons are taken to have one mean free path λ, which isn't calculated. Correlations that make electrons heavier are left out."], "values": {"plasma_frequency_eV": 7.5, "rms_fermi_velocity_1e5_m_per_s": 7.52, "resistivity_times_mean_free_path_1e-16_ohm_m2": 7.2, "lowest_plasma_frequency_eV": 6.94, "highest_plasma_frequency_eV": 7.77, "resistivity_times_mean_free_path_along_best_axis_1e-16_ohm_m2": 6.69, "resistivity_times_mean_free_path_along_worst_axis_1e-16_ohm_m2": 8.52}, "structure": {"cell": {"a": 3.189, "c": 15.921}, "sites": [["Ta", "2g", 0, 0, 0.1956], ["Ta", "2g", 0, 0, 0.3984], ["V", "1a", 0, 0, 0], ["Mo", "1d", 0.5, 0.5, 0.5], ["Mo", "2h", 0.5, 0.5, 0.0936], ["Mo", "2h", 0.5, 0.5, 0.2966]], "relaxed_in": "r²SCAN", "starting_structure": "a calculated one from the Alexandria database"}, "ground_state": {"method": "r²SCAN", "program": "dft", "energy_above_hull_meV_per_atom": 31, "magnetic_order": "none"}, "notes_on_the_results": {"notes": ["The plasma frequency is 7.77 eV in the ab plane and 6.94 along c, with a root mean square of 7.50. On their own k-mesh, these sums have 0.62 states per eV and atom at the Fermi level.", "The resistivity times λ is 6.69 × 10⁻¹⁶ Ω m² in the ab plane and 8.52 along c, with a harmonic mean of 7.20."]}, "run_times": {"this_property": ["r²SCAN single point with band energies (10 atoms, 288 k-points, bands at 57 k-points): 17 s on 4 vCPUs (AMD EPYC).", "r²SCAN single point with band energies, 15 runs (10 atoms, 288 k-points): from 10 s (bands at 144 k-points) to 27 s (bands at 1,116 k-points) on 16 vCPUs (AMD EPYC), summing to 4.5 min.", "BoltzTraP2, band interpolation and Boltzmann transport, 5 runs (10 atoms, 15 bands): from 9 s (57 irreducible k-points) to 38 s (1,995 irreducible k-points) on 4 vCPUs (Intel Xeon), summing to 97 s.", "BoltzTraP2, band interpolation and Boltzmann transport (10 atoms, 15 bands, 5,580 irreducible k-points): 3.0 min on 32 vCPUs (AMD EPYC).", "Together these used 2.9 vCPU-hours."]}}